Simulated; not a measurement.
{"defect": "Al in place of Ga", "place": "0.4 Å into the amorphous InGaZnO₄ from interface 1, amorphous InGaZnO₄ under amorphous Al₂O₃", "stack": "amorphous Al₂O₃ on amorphous InGaZnO₄", "series": ["Al on the Ga site of amorphous InGaZnO₄ in a stack of amorphous Al₂O₃ on amorphous InGaZnO₄, by its depth at interface 1, amorphous InGaZnO₄ under amorphous Al₂O₃"], "model": "The clean cell has 270 atoms and is 11.0 × 11.0 Å in the plane. It repeats 14 Å of amorphous InGaZnO₄ and 11 Å of amorphous Al₂O₃, with no vacuum. The periodic stack has 14 Å of amorphous InGaZnO₄ and 11 Å of amorphous Al₂O₃, with two abrupt interfaces and no hydrogen. Both glasses were melted and quenched together, with walls to keep their cations from mixing, on the learned potential NEP89, and then annealed on the learned potential PET-MAD, while a restraint kept the layers from polarising along the normal. This one was chosen from 8 that r²SCAN relaxed, by their energies, gaps, built-in fields and odd coordinations. r²SCAN aged it by keeping whichever of 630 local disturbances lowered it, and relaxed its atoms and its period at a fixed area. The disorder of so small a cell leaves a built-in field of about 0.4 V/nm in the amorphous InGaZnO₄, in r²SCAN. It is one model of many possible local structures.", "method": "Plane-wave PAW DFT in our DFT code, with waves that fade out about a cutoff of 510 eV and end at 561, the one k-point (¼, ¼, ¼) and 0.01 eV of Gaussian smearing. The meta-GGA r²SCAN and the screened hybrid HSE06 each relaxed all the atoms, at a fixed lattice. The learned potential PET-MAD, which knows no charge, relaxed 52 starts near this site and proposed 18 forms. Rough neutral single points, and then the relaxed states' orbitals, suggested which charges could be stable with the Fermi level between about 0.0 and 4.2 eV on HSE06's scale below. No charge past ±4 was tried, nor past ±2 in a cell that differs from the clean one only by an O atom or an added H. r²SCAN relaxed the likeliest forms, and some that were built by rule, with the charge +2, +1, 0 or −1. In each charge that it held, it also relaxed any new form among the lowest two that another learned potential found from those forms and 32 or more distortions. That search had two rounds, whose starts and forms are counted together, repeats included. The second had more and other distortions, and handed up to twice as many forms to r²SCAN. HSE06 relaxed the lowest of them and further starts, with the charge 0 or −1. Each charge's lowest state was then solved again, in every functional, with a free spin and a search for lower electronic states. A charge counts only if it stays at the defect. Its periodic images are removed by this study's own solution of Komsa and Pasquarello's model, with a Gaussian charge and a fitted dipole between layers of calculated permittivity, lined up at the far atoms. As a check, HSE06 relaxed each state again in a cell of twice the area, without that search. A layer's band edges are calculated apart, in the same functional on a k-mesh, and lined up by the potential at its inner atoms. They are the bulk material's, and lack a thin layer's confinement, though a monolayer's are those of the lone sheet. A crystal's have r²SCAN's shift from spin–orbit coupling, which nothing else has, and a glass's lie in the tails of its bands. No energy has vibrations or temperature.", "known_errors": "Against 10 measured levels of dangling bonds at Si and SiC under SiO₂, HSE06 was 0.58 eV off on average (28% of the gap). That failed our check, as it did no better between like cases than predicting no change. On Si its +1/0 levels were on average 0.31 eV too low (28%), and its 0/−1 levels 0.13 eV too high (12%). On SiC those of a C adatom over a second-layer C, which may not be the measured centre, were 2.01 eV too high (62%). Against 46 measured levels of main-group defects in bulk crystals, placed in the middle of such stacks' channels, HSE06 gave a value for 43, and was 0.13 eV off on average (7% of the gap). That missed our marks, but beat predicting no change between like cases. Against 24 measured levels of transition metals placed likewise, HSE06 was 0.18 eV off on average (13% of the gap). That passed our check. Against 9 measured levels in insulators, which are less surely assigned, HSE06 gave a value for 7, and was 0.54 eV off on average (8% of the insulator's calculated gap), mostly too low. That missed our marks, but beat predicting no change between like cases. Against 36 measured valence offsets at insulators, HSE06 was 0.73 eV off on average (36% of their size), mostly too low. That missed our marks, but beat predicting no change between like cases. HSE06's isotropic hyperfine couplings were a median of 22% from 9 measured ones. That missed our marks, but beat predicting no change between like cases. This stack's HSE06 barrier for holes from amorphous InGaZnO₄ into amorphous Al₂O₃, as a mean over its interfaces, is 1.21 eV (127%) under one laboratory's measurement, and has the opposite sign, so which side's band edge is the higher is probably wrong here. A 4×4 k-mesh moved r²SCAN's formation energies of seven defects by up to 0.03 eV (about 1%) in a stack on Si that is 12 Å wide, and a Si vacancy's by 0.18 eV (about 5%) in one of 11 Å. The search for forms had one round unless the method says two, and it can miss a lower one, above all in a glass. After one round, a harder search put some charge over 0.1 eV lower in r²SCAN in 18 of 70 random defects, by 0.55 eV on average (19% of those formation energies) and up to 1.3. After two, a third round did so in 8 of 50 others, by 0.47 eV on average (23% of those formation energies) and up to 1.0. A state with fewer than two unpaired electrons had our DFT code's light search for lower electronic states, and its standard one lowered none of 180 such states. In 139 defects, VASP's r²SCAN levels on the same structures differed by 0.02 eV on average (0.8% of the first layer's HSE06 gap).", "notes": ["None of the other charges that were tried gave HSE06 a deep level in that range. This cell can't show a shallow level.", "In HSE06 the valence band of amorphous Al₂O₃ reaches into the gap of amorphous InGaZnO₄, to 0.39 eV, so a level or a Fermi level under that lies in that band."], "conventions": "Edges, levels and orbitals count from each functional's own valence edge of amorphous InGaZnO₄, where that layer comes nearest to the defect. A formation energy has the Fermi level there, and exchanges atoms with fcc Al and α-Ga. A solid element has its r²SCAN structure, a dense k-mesh, and no spin unless it's Cr, Mn, Fe, Co or Ni. A hybrid's energy for a metal is a doubtful zero, as the program often warned there of an unstable state, and its search lowered Co and Ni by 0.1 to 0.3 eV an atom. Atoms keep their numbers in the clean stack. The near atoms' places count from the defect's centre, with z across the layers. Each is at its periodic image nearest that, so a bond may cross the cell's edge. An IAO charge is an atom's charge in our DFT code's intrinsic atomic orbitals.", "the_site_in_the_clean_stack_in_HSE06": {"atoms": [{"atom": "Ga14", "bonds_angstrom": ["O 1.830", "O 1.833", "O 1.923", "O 1.977"], "bond_angles_degrees": [92.0, 95.0, 99.5, 119.8, 120.8, 128.1], "iao_charge": 1.07}]}, "band_edges_eV": {"HSE06": {"amorphous InGaZnO₄": {"valence": 0.0, "conduction": 2.62}, "amorphous Al₂O₃": {"valence": 0.39, "conduction": 5.83}}, "HISS": {"amorphous InGaZnO₄": {"valence": 0.0, "conduction": 3.55}, "amorphous Al₂O₃": {"valence": 0.33, "conduction": 6.83}}, "TASK": {"amorphous InGaZnO₄": {"valence": 0.0, "conduction": 2.47}, "amorphous Al₂O₃": {"valence": 0.29, "conduction": 6.41}}, "r²SCAN": {"amorphous InGaZnO₄": {"valence": 0.0, "conduction": 1.51}, "amorphous Al₂O₃": {"valence": 0.36, "conduction": 4.74}}}, "lowest held charges as the Fermi level rises through the gap of amorphous InGaZnO₄": {"HSE06": ["0"], "HISS": ["0"], "TASK": ["0"], "r²SCAN": ["0"]}, "charge_states": [{"charge": "0", "formation_energy_eV": {"HSE06": -2.61, "HISS": -2.77, "r²SCAN": -2.68}, "in_HSE06": {"net_spin_moment_mu_B": 0, "atoms": [{"atom": "Al271", "bonds_angstrom": {"O264": 1.756, "O84": 1.772, "O260": 1.851, "O138": 1.858}, "bond_angles_degrees": [95.1, 96.5, 100.8, 117.7, 120.6, 125.4], "iao_charge": 1.25}], "new_bonds_angstrom": {"O84–Al271": 1.77, "O138–Al271": 1.86, "O260–Al271": 1.85, "O264–Al271": 1.76}, "largest_move_of_a_host_atom_angstrom": {"within 5 Å": 0.11, "beyond": 0.03}, "included_correction_for_periodic_images_eV": 0.0, "near_atoms_angstrom": {"Al271": [0.0, 0.0, 0.0], "O264": [-0.35, 1.69, 0.34], "O84": [1.58, -0.64, -0.5], "O260": [-0.86, -0.83, 1.42], "O138": [-0.77, 0.01, -1.69], "Zn44": [-1.65, 1.86, -1.3], "Zn59": [0.89, -2.15, -1.74], "O115": [1.57, -0.2, 2.63], "Ga3": [-2.43, -0.94, -1.75], "Al178": [-0.44, 2.48, 1.91], "Al157": [-0.12, -0.23, 3.16], "Ga7": [3.11, 0.48, -0.62], "O62": [0.85, -2.88, 1.29], "O266": [-1.21, -2.53, -1.73], "O225": [2.87, 1.5, 0.87], "O262": [-1.1, 1.3, 3.04], "Al180": [-3.0, -0.94, 1.57]}}, "change of HSE06's formation energy in a cell of twice the area, eV": 0.0, "higher_forms_without_the_electronic_search": {"HSE06": [{"eV_higher": 0.05, "net_spin_moment_mu_B": 0, "new_bonds_angstrom": {"O82–Al176": 2.08, "O84–Al271": 1.77, "O115–Al271": 1.84, "O134–Al182": 1.83, "O260–Al271": 1.85, "O264–Al271": 1.76}, "broken_bonds_angstrom": {"O82–Al149": 2.68, "O115–Al182": 2.85, "Al188–O229": 2.59}}], "r²SCAN": [{"eV_higher": 0.19, "net_spin_moment_mu_B": 0, "new_bonds_angstrom": {"O82–Al176": 2.11, "O84–Al271": 1.77, "O115–Al271": 1.85, "O134–Al182": 1.84, "O260–Al271": 1.85, "O264–Al271": 1.77}, "broken_bonds_angstrom": {"O82–Al149": 2.66, "O115–Al182": 2.82, "Al188–O229": 2.58}}, {"eV_higher": 0.3, "net_spin_moment_mu_B": 0, "new_bonds_angstrom": {"O82–Al176": 2.17, "O84–Al271": 1.75, "O115–Al271": 1.94, "Al146–O213": 2.14, "O260–Al271": 1.85, "O264–Al271": 1.75}, "broken_bonds_angstrom": {"O82–Al149": 2.53}}, {"eV_higher": 1.15, "net_spin_moment_mu_B": 0, "new_bonds_angstrom": {"Ga10–O74": 2.14, "Ga11–O264": 2.01, "Ga18–O129": 2.06, "In37–O218": 2.38, "In39–O117": 2.26, "Zn43–O85": 2.24, "Zn44–O104": 2.25, "Zn59–O130": 2.08, "O62–Al271": 2.0, "O84–Al271": 1.86, "O134–Al182": 2.13, "O138–Al271": 1.9, "O260–Al271": 1.91, "O266–Al271": 1.9}, "broken_bonds_angstrom": {"Ga10–O129": 2.94, "In22–O65": 3.11, "In25–O117": 2.6, "In37–O100": 2.8, "In39–O72": 3.2, "Zn41–O81": 2.74, "Zn43–O104": 2.42, "Zn50–O243": 2.59, "Zn59–O266": 3.63, "Al188–O229": 2.6}}]}}], "to_add_to_HSE06's_formation_energies_eV": {"with Al from amorphous Al₂O₃ that is in equilibrium with the element O": 7.49}, "charges_tried_and_not_held": {"HSE06": {"−1": "an electron lay in the stack's own empty states, wholly or in part"}, "r²SCAN": {"+2": "a hole lay in the stack's own filled states, wholly or in part", "+1": "the charge or a change of bonds went elsewhere in the stack", "−1": "an electron lay in the stack's own empty states, wholly or in part"}}, "agreement_of_the_functionals": {"formation_energies_of_one_sign": "1 of 1"}, "run_times": ["r²SCAN relaxation in our DFT code, 10 runs (270 atoms): 71 to 849 s each on 16 vCPUs (AMD EPYC, Intel Xeon).", "search of the defect's forms with the learned potential PET-MAD, 2 runs (270 atoms): 236 to 287 s each on 16 vCPUs (AMD EPYC).", "r²SCAN single point with a search for lower states in our DFT code, 2 runs (270 atoms): 135 to 213 s each on 16 vCPUs (AMD EPYC).", "r²SCAN rough single points on the proposed forms in our DFT code, 3 runs (270 atoms): 41 to 165 s each on 16 vCPUs (AMD EPYC).", "relaxations with a learned potential, and not DFT, 2 runs (270 atoms): 7 to 12 s each on one shared H100.", "HSE06 relaxation in our DFT code, 2 runs (270 atoms): 19 to 27 s each on one H200.", "HSE06 single point with a search for lower states in our DFT code, 2 runs (270 atoms): 34 to 35 s each on one H200.", "HSE06 relaxation in our DFT code, 2 runs (270 atoms): 263 to 516 s each on 16 vCPUs (AMD EPYC).", "HISS single point with a search for lower states in our DFT code (270 atoms): 59 s on one H200.", "HISS single point with a search for lower states in our DFT code (270 atoms): 63 s on one H100.", "TASK single point with a search for lower states in our DFT code, 2 runs (270 atoms): 129 to 257 s each on 16 vCPUs (AMD EPYC).", "HSE06 relaxation in our DFT code, 2 runs (540 atoms): 555 to 716 s each on 60 vCPUs (AMD EPYC, Intel Xeon)."]}